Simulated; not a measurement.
{"step": "Pt(CH3)3(Cp)* → Pt(cyclo[CCHCHCHCH])(CH3)3* + H*", "covered_by": "Si*, 25 in the cell, or 15.8 a nm²", "abbreviations": {"Cp": "cyclopentadienyl, C5H5"}, "face": "PtSi(011)", "about": "Part of a network of reactions for the thermal atomic layer deposition of PtSi on itself. The slab was cut from the crystal at rev-vdW-DF2's lattice (a = 5.657, b = 3.626, c = 5.967 Å), and is 8.2 Å thick, with its lowest 50% of atoms held and Si outermost. In rev-vdW-DF2 it had the lowest surface energy of 37 endings of 9 low-index faces that aren't polar, each in its smallest cell, at chemical potentials midway between those of the film's equilibria with its two neighbouring solids. In rev-vdW-DF2's tests of this slab with Cl, CO and an adatom, a finer k-mesh than the energies' moved an energy of adsorption by up to 0.02 eV (1.4%), and more held layers by 0.11 eV (9.7%), where the percentages are of those energies' mean size.", "method": "Plane-wave PAW DFT in our DFT code. rev-vdW-DF2 made the structures and vibrations, from starts that learned potentials proposed, and r²SCAN+rVV10, optB88-vdW and RPBE are single points on those structures. optB88-vdW is close kin to rev-vdW-DF2, so their agreement shows little. RPBE has no dispersion, so it binds large fragments too weakly, to the slab and to each other. A star marks what is adsorbed. Energies are electronic, with no zero-point energy unless they say so. PET-MAD ran with D3 dispersion. The slab is Pt48Si48, with its lowest 48 atoms held, in a cell of 1.58 nm² by 30 Å, with a dipole correction. Its k-mesh is 2×2 shifted for structures and 2×2 shifted for energies, which are extrapolated from a Gaussian smearing of 0.2 eV. Each energy had a search for lower electronic states. rev-vdW-DF2's also tested for a magnet, and the other methods have spin only where it found one. In a bond or a structure the slab's atoms are marked (s) and the layer's (l), and z is from the slab's highest atom under the layer alone. Atoms count as bonded within 1.22 times the sum of their covalent radii plus 0.1 Å, and hollows of different stacking aren't told apart. Wavenumbers are with the slab held still, so by the reduced mass the stretch of a bond to one of its atoms is too low, by up to about half where that atom is much the lighter. The layer is held still too, so the stretch of a heavy atom's bond to one of its light atoms can be several times too low. The layer serves as the surface. Its atoms stay near their places in the lowest arrangement found in which all touch the slab, and none of the slab's moves by over about 1.8 Å. Each energy is taken against that layer alone. Whatever the equation names is added to the whole layer. Whether such a layer would form, or last at a process's temperature, isn't tested here. Each reactant and product is at its lowest found, in a cell of its own with the whole layer. But Pt(CH3)3(Cp)* was sought by landing the free molecule, so a lower form may lie behind a barrier. A path may pass through such a form, and the values still count from the given one.", "the_layer_alone_in_rev-vdW-DF2": {"copies_by_their_bonds": {"Si to 1 Pt and 1 Si": 13, "Si to 1 Si": 7, "Si to 1 Pt and 2 Si": 2, "Si to 2 Pt and 1 Si": 2, "no bond to the slab": 1}, "contacts_of_bonding_length_between_copies": {"Si–Si": 39}, "it_rebuilds_the_face": "It moves atoms of the slab by up to about 0.8 Å."}, "search": "The learned potential PET-MAD began 18 scans and 40 guesses with the bonds half made, and refined the lowest. DFT tried 3 of its lowest paths, and a lower one may exist. Moves between sites are taken to be faster than the step.", "known_errors": ["Against 15 barriers of small molecules on Ru, Rh, Ir and NiAl, derived from measurements (three are those of functionals that match molecular beams, one of them RPBE), the mean absolute error was 0.41 eV (46% of the mean size) in rev-vdW-DF2, 0.50 (55%) in r²SCAN+rVV10, 0.35 (39%) in optB88-vdW and 0.16 (18%) in RPBE. On average rev-vdW-DF2 put the 7 from the gas 0.56 eV (77%) too low, the 5 splittings on the surface 0.29 eV (31%) too low and the 3 recombinations 0.28 eV (22%) too high. In rev-vdW-DF2, 29 differences between them of over 0.2 eV (0.87 on average) were 58% off, and 86% had the right sign. So rev-vdW-DF2 missed our pass mark (0.2 eV and 25%, with differences under 50% off and 85% right in sign). RPBE met it. Trends between faces are barely tested. No measured case had a halogen, a precursor or a large ligand, or was on Mo or a silicide.", "In all 26 whole reactions that were checked against tabulated enthalpies (of metal halides, carbonyls and RuO₄), all four methods put the way from the gaseous precursor to the film too far uphill, by a mean 1.6 to 1.9 eV a molecule (47% to 57% of the mean size). Their spread doesn't show this error, and how it's shared among the steps is unknown.", "That check is of clean faces. Among spectators only two values were checked, water's binding among O on Ru and CO's barrier to burning among O on Rh (with 0.44 of a layer, against the measured 0.5), and the mean absolute error was 0.18 eV (20% of the mean size) in rev-vdW-DF2, 0.33 (37%) in r²SCAN+rVV10, 0.18 (21%) in optB88-vdW and 0.27 (30%) in RPBE. These are too few for a pass.", "A lower arrangement may exist. A fragment that is no step's reactant has seldom had such a start.", "Of 161 random states and tops on covered faces, a search twice as long from another seed found one lower by over 0.1 eV for 29 (18%), by 1.12 eV at most, and only a higher one for 25. It found one for 1 of the 2 that had none.", "In 14 random cases with no spin in the narrower cells, VASP's r²SCAN+rVV10 gave the saddles' heights over their two ends within 0.008 eV of this program's on average (1.0% of their mean size), and 0.04 eV at worst."], "outcome": "On the lowest proposed path DFT found no saddle, and its start relaxed straight to the products. The top is no stationary point: DFT relaxed it with its reacting coordinates held where PET-MAD's path was highest, and with springs on any other bond within the adsorbate that was about to part.", "top_above_the_reactants_eV": {"covered": {"rev-vdW-DF2": 0.73, "r²SCAN+rVV10": 0.76, "optB88-vdW": 0.7, "RPBE": 0.85, "range": "0.15 eV, 20% of their mean size (0.06 eV without RPBE)"}, "clean": {"rev-vdW-DF2": 0.64, "r²SCAN+rVV10": 0.65, "optB88-vdW": 0.68, "RPBE": 0.96}}, "top_above_the_free_molecule_eV": {"covered": {"rev-vdW-DF2": 0.1, "r²SCAN+rVV10": 0.08, "optB88-vdW": -0.08, "RPBE": 1.25, "range": "1.33 eV, 352% of their mean size (0.18 eV without RPBE)", "signs": "differ"}, "clean": {"rev-vdW-DF2": -0.19, "r²SCAN+rVV10": -0.41, "optB88-vdW": -0.23, "RPBE": 1.08}}, "rates": {"about": "By transition-state theory, at kT/h over the highest in free energy of the top and the two sides, with no tunnelling, diffusion or count of equivalent paths. Where two fragments meet, a constant is per site, and is to be multiplied by both coverages. The adsorbate's atoms vibrate harmonically on a rigid slab, with imaginary modes and those under 50 cm⁻¹ raised to that, which understates the entropy of what is loosely bound. They leave out the layer's own vibrations and the entropy of its arrangements. The products apart have no energy here, so no rise to them is counted.", "°C": [200, 300, 400], "forward": {"rev-vdW-DF2_zero_point_change_to_the_top_eV": -0.19, "rev-vdW-DF2_prefactor_over_the_top_at_300_°C_per_s": "1.9e+12", "log10_rate_constant_per_s": {"rev-vdW-DF2": [6.5, 7.5, 8.3], "r²SCAN+rVV10": [6.1, 7.3, 8.1], "optB88-vdW": [6.8, 7.8, 8.5], "RPBE": [5.2, 6.5, 7.4], "range": [1.6, 1.3, 1.1], "range_without_RPBE": [0.7, 0.5, 0.4]}}, "from_the_gas": {"about": "Of an ideal gas that is trapped at every collision, and then either leaves or takes this step, on 15 sites a nm².", "collisions_per_site_and_s_at_10_Pa": [4600.0, 4200.0, 3900.0], "log10_chance_per_collision": {"rev-vdW-DF2": [-5.4, -5.3, -5.2], "r²SCAN+rVV10": [-5.2, -5.2, -5.1], "optB88-vdW": [-3.5, -3.8, -3.9], "RPBE": [-17.6, -15.4, -13.8], "range": [14.1, 11.6, 9.9], "range_without_RPBE": [1.9, 1.5, 1.3]}}}, "in_rev-vdW-DF2": {"apart": {"Pt(CH3)3(Cp)*": "no bond to the slab", "H*": "H to 1 Si"}, "along_the_path": {"top": {"eV_against_the_top_on_the_structures_mesh": 0.0, "parting_C14–H15_Å": 1.38, "bonded": "C to 1 Si; H to 1 Si"}, "after": {"eV_against_the_top_on_the_structures_mesh": -1.05, "parting_C14–H15_Å": 2.75, "bonded": "C to 1 Si; H to 1 Si"}}, "at_the_top": {"bonds_to_the_slab_Å": {"C14–Si(l)": [1.92], "H15–Si(l)": [1.83]}, "own_bonds_Å": {"Pt1–C2": 2.07, "Pt1–C6": 2.07, "Pt1–C10": 2.07, "C14–H15": 1.38, "Pt1–C16": 2.45, "C14–C16": 1.46, "Pt1–C18": 2.31, "C16–C18": 1.42, "Pt1–C20": 2.28, "C18–C20": 1.43, "Pt1–C22": 2.42, "C14–C22": 1.46, "C20–C22": 1.42}, "bader_charge_e": -0.6, "bader_charges_e": {"Pt1": 0.45, "C2": -0.07, "C6": -0.09, "C10": -0.07, "C14": -0.67, "C16": -0.09, "C18": -0.09, "C20": -0.08, "C22": -0.1}, "work_function_eV": {"the_layer_alone": 4.58, "with_it": 3.87}, "wavenumbers_cm-1": "737i 24 35 43 57 58 84 108 124 136 179 190 216 229 246 259 269 279 311 531 535 543 563 600 750 782 805 820 821 830 838 839 847 849 856 885 891 946 1000 1020 1044 1101 1153 1188 1207 1242 1267 1329 1377 1385 1389 1402 1405 1414 1422 1424 2913 2936 2940 3002 3022 3024 3025 3037 3041 3102 3119 3133 3147", "structure_Å": "Pt1 0.00 0.00 5.95; C2 -1.51 1.16 6.75; H3 -1.94 1.79 5.95; H4 -2.30 0.53 7.18; H5 -1.06 1.79 7.53; C6 -1.58 -0.80 4.86; H7 -2.49 -0.94 5.46; H8 -1.25 -1.77 4.46; H9 -1.79 -0.09 4.04; C10 -0.42 -1.60 7.18; H11 -1.48 -1.62 7.47; H12 -0.17 -2.54 6.66; H13 0.20 -1.49 8.08; C14 1.89 0.40 4.12; H15 3.03 0.78 3.45; C16 2.30 -0.45 5.23; H17 2.72 -1.45 5.12; C18 2.23 0.29 6.44; H19 2.59 -0.04 7.41; C20 1.65 1.57 6.14; H21 1.49 2.37 6.85; C22 1.36 1.60 4.75; H23 0.95 2.46 4.21; Si(l) 1.27 -0.24 2.41; Si(l) 4.03 1.34 2.02"}}, "notes": ["Pt(CH3)3(Cp)* is bound differently on the clean face (C to 1 Si), so the two faces' values are of unlike states.", "Pt(CH3)3(Cp)* is taken as it lands from the gas, with no full bond from its Pt to the slab. A form with one may be much lower, and may be the one in which it lands on another face.", "In RPBE the reactant lies above the free molecule at this structure, so barriers and rates from that state mean little there."], "doubts": ["Some of these results are doubtful; see the notes after them."], "notes_on_the_results": {"doubts": ["H* moves distant atoms of the slab or the layer by up to 0.87 Å, so its energy may include a change of the face itself.", "In rev-vdW-DF2 1 of 5 starts of H* didn't stay as they were. The lowest of those moved an atom of the surface by 1.7 Å, 0.22 eV below the given state, which may be short-lived.", "Another path has a saddle in rev-vdW-DF2, at +0.18 eV from this top."]}, "run_times": ["a search for a fragment's layers with the learned potential PET-MAD (124 atoms): 2,722 s on 16 vCPUs (AMD EPYC).", "anneals by molecular dynamics, and relaxations with a learned potential, and not DFT (121 atoms): 119 s on one shared H100.", "relaxations with a learned potential, and not DFT (121 atoms): 1 s on one shared H100.", "rev-vdW-DF2 relaxation of a slab in our DFT code, 5 runs (121 atoms): 138 to 349 s each on 16 vCPUs (AMD EPYC, Intel Xeon).", "rev-vdW-DF2 single point on a slab in our DFT code, with a search for lower electronic states, 4 runs (121 to 144 atoms): 53 to 763 s each on 16 vCPUs (AMD EPYC, Intel Xeon).", "a search for a fragment's poses with the learned potential PET-MAD (144 atoms): 1,720 s on 16 vCPUs (Intel Xeon).", "a search for a step's saddles with the learned potential PET-MAD (144 atoms): 2,063 s on 16 vCPUs (AMD EPYC).", "rev-vdW-DF2 search for a saddle and its ends in our DFT code, with the learned potential PET-MAD choosing the steps (144 atoms): 3,969 s on 16 vCPUs (Intel Xeon).", "r²SCAN+rVV10 single point on a slab in our DFT code, with a search for lower electronic states, 2 runs (121 to 144 atoms): 326 to 480 s each on 16 vCPUs (AMD EPYC, Intel Xeon).", "optB88-vdW single point on a slab in our DFT code, with a search for lower electronic states, 2 runs (121 to 144 atoms): 74 to 107 s each on 16 vCPUs (Intel Xeon).", "RPBE single point on a slab in our DFT code, with a search for lower electronic states, 2 runs (121 to 144 atoms): 65 to 74 s each on 16 vCPUs (AMD EPYC, Intel Xeon).", "rev-vdW-DF2 force constants of an adsorbate by finite differences in our DFT code, 4 runs (144 atoms): 1,692 to 2,433 s each on 16 vCPUs (Intel Xeon)."]}